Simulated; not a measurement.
{"formula": "Ti8BiSb2", "space_group": "C2/m", "property": "plasma frequency and Fermi velocity", "method": {"name": "r²SCAN", "program": "The DFT code and BoltzTraP2 26.3.1", "known_error": "In our tests on 28 metals, its plasma frequencies missed the measured ones by 13% in the median and were mostly too high, most of all in the magnets Fe and FeSn, at 1.7 and 2.6 times the measured."}, "notes": ["BoltzTraP2 interpolated the bands from 5882 irreducible k-points. The sums over the Fermi surface are at 300 K, without spin–orbit coupling, averaged over magnetic domains. The plasma frequency is Drude's, unscreened. All electrons are taken to have one mean free path λ, which isn't calculated. Correlations that make electrons heavier are left out.", "These are the figures of the magnetic order that is given, and can change much with that order.", "The remaining notes are on the crystal's structure and ground state.", "r²SCAN can give a metal moments that are too large, or that the real one lacks, and can choose the wrong order."], "caution": "The crystal's structure or ground state is in some doubt; see the notes after the results.", "structure": {"cell": {"a": 16.258, "b": 3.82, "c": 7.162, "beta": 110.89}, "sites": [["Ti", "4i", 0.0791, 0, 0.4576], ["Ti", "4i", 0.1777, 0, 0.928], ["Ti", "4i", 0.351, 0, 0.7774], ["Ti", "4i", 0.4558, 0, 0.2587], ["Bi", "2a", 0, 0, 0], ["Sb", "4i", 0.2939, 0, 0.3333]], "relaxed_in": "r²SCAN", "starting_structure": "a calculated one from the Alexandria database"}, "values": {"plasma_frequency_eV": 1.18, "rms_fermi_velocity_1e5_m_per_s": 1.39, "resistivity_times_mean_free_path_1e-16_ohm_m2": 53.0, "lowest_plasma_frequency_eV": 0.94, "highest_plasma_frequency_eV": 1.34, "resistivity_times_mean_free_path_along_best_axis_1e-16_ohm_m2": 43.0, "resistivity_times_mean_free_path_along_worst_axis_1e-16_ohm_m2": 77.4}, "ground_state": {"method": "r²SCAN", "program": "dft", "energy_above_hull_meV_per_atom": 75, "magnetic_order": "antiferromagnetic"}, "notes_on_the_results": {"notes": ["The plasma frequency is 1.34 eV along b, 1.22 at 2° from the normal to the ab plane and 0.94 at 2° from a, with a root mean square of 1.18. On their own k-mesh, these sums have 0.52 states per eV and atom at the Fermi level.", "The resistivity times λ is 43.0 × 10⁻¹⁶ Ω m² along b, 49.1 at 2° from the normal to the ab plane and 77.4 at 2° from a, with a harmonic mean of 53.0.", "The remaining notes are on the crystal's structure and ground state.", "In its magnetic order, a distortion strains the crystal by up to 0.2% and shifts atoms by up to 0.01 Å, which is averaged out in the structure that is given."]}, "run_times": {"this_property": ["r²SCAN single point with band energies, 26 runs (22 atoms, 240 k-points, spin-polarised): from 2.0 min (bands at 106 k-points) to 8.1 min (bands at 452 k-points) on 16 vCPUs, summing to 96 min.", "BoltzTraP2, band interpolation and Boltzmann transport, 4 runs (22 atoms, 26 bands): from 4 s (106 irreducible k-points) to 20 s (2,108 irreducible k-points) on 4 vCPUs (Intel Xeon), summing to 34 s.", "BoltzTraP2, band interpolation and Boltzmann transport (22 atoms, 26 bands, 5,882 irreducible k-points): 96 s on 32 vCPUs (AMD EPYC).", "Together these used 27 vCPU-hours."]}}